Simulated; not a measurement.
{"formula": "Bi3B5O12", "space_group": "Pnma", "property": "refractive index and optical absorption", "method": {"name": "r²SCAN+rVV10 by independent particles, moved to HSE06's gap, without excitons, local fields, phonons or spin–orbit coupling", "program": "dft", "known_error": "In our tests on 54 crystals with direct gaps over 1.2 eV, it missed the refractive index measured below the gap by 3% on average, while Abbe numbers were about a quarter too high, and absorption near the edge was often only half the measured."}, "notes": ["Local fields would lower the index and the absorption most for light polarised perpendicular to its layers. In our tests on four layered semiconductors, that index less the one within the layers was 0.2 to 0.6 too high, so a large birefringence may be half the real one, and a small one many times too small or of the wrong sign. If p, d or f levels of Bi form a band edge, spin–orbit coupling mixes them, which can brighten a weak or forbidden transition, though not one that parity forbids.", "The onsets share the error of HSE06's gap. In our tests on 56 compounds of Tl, Pb or Bi, HSE06 without spin–orbit coupling missed the measured gap by 0.5 eV on average, and was usually too wide.", "Coordinates of k are in the reciprocal axes of the conventional cell.", "The remaining notes are on the crystal's structure and ground state.", "Without spin–orbit coupling, a wide gap in r²SCAN+rVV10 of an oxide of Bi is typically within about 10% of the measured edge of absorption.", "With spin–orbit coupling a gap in r²SCAN+rVV10 is usually too narrow, so it needn't be nearer the real one than the gap without."], "caution": "Some of these results are doubtful; see the notes after them.", "values": {"refractive_index_at_long_wavelengths": 1.95, "electronic_permittivity": 3.81, "refractive_index_at_589_nm": 1.99, "refractive_index_at_589_nm_by_polarisation": {"along a": 1.95, "along b": 2.0, "along c": 2.02}, "birefringence_at_long_wavelengths": 0.07, "birefringence_at_589_nm": 0.076, "abbe_number": 34, "onset_of_direct_absorption_at_1_per_μm_eV": 5.06, "onset_above_band_gap_eV": 0.37, "onset_of_direct_absorption_at_10_per_μm_eV": 5.73, "direct_absorption_at_589_nm_per_μm": 0, "efficiency_of_an_ideal_solar_cell_0.5_μm_thick_by_direct_absorption_percent": 0.0}, "structure": {"cell": {"a": 6.524, "b": 7.714, "c": 18.446}, "sites": [["Bi", "4c", 0.0374, 0.25, 0.1857], ["Bi", "8d", 0.0136, 0.5149, 0.5968], ["B", "4c", 0.2043, 0.25, 0.9888], ["B", "4c", 0.3315, 0.25, 0.4812], ["B", "4c", 0.4352, 0.25, 0.6109], ["B", "8d", 0.1285, 0.5954, 0.2313], ["O", "4c", 0.0291, 0.25, 0.0405], ["O", "4c", 0.1378, 0.25, 0.9141], ["O", "4c", 0.1849, 0.25, 0.4265], ["O", "4c", 0.276, 0.25, 0.5532], ["O", "4c", 0.3399, 0.25, 0.1476], ["O", "4c", 0.3789, 0.25, 0.7692], ["O", "8d", 0.1126, 0.5932, 0.1569], ["O", "8d", 0.1488, 0.057, 0.2666], ["O", "8d", 0.1739, 0.5914, 0.5011]], "relaxed_in": "r²SCAN+rVV10", "starting_structure": "a calculated one from the Materials Project"}, "ground_state": {"method": "r²SCAN+rVV10", "program": "dft", "energy_above_hull_meV_per_atom": 16, "magnetic_order": "none"}, "notes_on_the_results": {"notes": ["Every transition is moved up by 0.85 eV, which makes the least direct gap 4.90 eV, as in HSE06. The band gap in HSE06 is 4.70 eV, and without phonons nothing is absorbed between the two.", "The transition across r²SCAN+rVV10's least direct gap, at a point near k = (0, 0.42, 0), is forbidden or nearly so: its Kane energy 2|p|²/m is under 0.01 eV. The first transition at that point whose mean Kane energy is 1 eV or more lies 1.05 eV higher.", "The polarisations' onsets lie close together: their spread, from where one reaches 1 per μm to where all do, is 0.07 eV.", "Up to 12 eV, the mean ε₂, smoothed, has a peak of 5.7 at 7.4 eV.", "Spin–orbit coupling, which is left out, narrows the least direct gap by 0.51 eV, and may move the onsets by as much.", "The remaining notes are on the crystal's structure and ground state.", "The ground state's band edges weren't searched for again with spin–orbit coupling, so its gap with that may be too wide."]}, "run_times": {"this_property": ["HSE06 single point with band energies (80 atoms, 9 k-points, bands at 11 k-points): 1.7 min on 32 vCPUs (AMD EPYC).", "r²SCAN+rVV10 single point with independent-particle optics, 2 runs (80 atoms, 24 k-points): 85 s (1 k-point for the optics, 127 empty bands) and 20 min (211 empty bands) on 16 vCPUs (AMD EPYC).", "Together these used 6.6 vCPU-hours."]}}